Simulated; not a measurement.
{"formula": "LaCrO4F", "space_group": "C2/m", "property": "spin–orbit splittings at the band edges", "method": {"name": "r²SCAN with spin–orbit coupling", "program": "dft", "known_error": "In our tests on 11 semiconductors with no atom heavier than tellurium, r²SCAN's split-off energies were typically 5% under the measured ones (in Carrier and Wei, arXiv:cond-mat/0403409), while its gaps are usually too narrow, and its spin splittings have had only one test against measurement (Sakano et al., arXiv:1205.3005)."}, "notes": ["The bands, and so the gap, were made self-consistent with spin–orbit coupling, with no atom moved.", "The crystal has an inversion, which with time reversal keeps every level twofold, so no band's spins are split.", "Coordinates of k are in the reciprocal axes of the conventional cell.", "The remaining notes are on the crystal's structure and ground state.", "In a chromate or an alkali metal's vanadate, the gap in r²SCAN can be too wide, as four were by 15 to 23% in our tests."], "structure": {"cell": {"a": 9.656, "b": 7.538, "c": 6.864, "beta": 105.72}, "sites": [["La", "4i", 0.2074, 0, 0.1159], ["Cr", "4i", 0.3517, 0, 0.7281], ["O", "4i", 0.2624, 0, 0.4926], ["O", "4i", 0.4778, 0, 0.2511], ["O", "8j", 0.1924, 0.3269, 0.1502], ["F", "4i", 0.0183, 0, 0.8203]], "relaxed_in": "r²SCAN", "starting_structure": "a calculated one from the Alexandria database"}, "values": {"r²SCAN_gap_without_the_coupling_eV": 2.81, "r²SCAN_gap_with_the_coupling_eV": 2.81, "valence_top_at": "Γ", "conduction_bottom_at": "zone-boundary point k = (0, 0, 0.5)", "valence_spin_splitting_meV": 0, "valence_spin_splitting_coefficient_α_eV_Å": 0, "conduction_spin_splitting_meV": 0, "conduction_spin_splitting_coefficient_α_eV_Å": 0}, "ground_state": {"method": "r²SCAN", "program": "dft", "energy_above_hull_meV_per_atom": 11, "magnetic_order": "none"}, "notes_on_the_results": {"notes": ["Without the coupling, neither edge is a threefold level that lies clear of the other bands, so no split-off energy is given."]}, "run_times": {"this_property": ["r²SCAN+SOC single point with band energies (14 atoms, 45 k-points, with a search for the band edges over many further k-points): 22 s on 16 vCPUs (AMD EPYC)."]}}